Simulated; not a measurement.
{"material": "Bi(0001) on MoC(10−10) (tungsten carbide structure)", "family": "metal films on conducting carbides and nitrides", "design": {"metal": "Bi(0001)", "substrate": "MoC(10-10)"}, "interface": "Bi(0001) on MoC(10−10) (tungsten carbide structure)", "metal_structure": "α-arsenic", "model": "A clean film on a clean face, at 0 K. It is strained to a common cell with at least six of its atoms to a layer, and never to a smaller one or a multiple of that, even where the two lattices match, so it usually meets the face at many different sites. The work of adhesion is the work to part them, or twice the metal's surface energy if that is less. The contact angle follows from it by the Young–Dupré equation.", "method": "r²SCAN+rVV10 with PAW at 450 eV, in the DFT code. The learned potential PET-MAD searched for the face's reconstruction and the film's placing, and DFT relaxed the lowest that it found, with the ceramic's lower half held and the film's outer layers rigid. There is no dipole correction. Each material's crystal and surface energy, and an insulator's band edges, were calculated once beforehand, and aren't among this design's timed runs.", "check_against_measurements": {"summary": "The work of adhesion was compared with published wetting, mostly read at second hand (Samsonov 1980, Xiao 1996, Nicholas 1998, Frage 2002, and others). Nearly all is of liquid drops, whose works were divided by 0.78, the median ratio of the liquids' measured tensions to the calculated surface energies. Only six pairs on these crystals were scored, too few for a verdict. Changes between Ag, Cu, Co and Ni on TiN were 0.89 J/m² off, against 1.68 for predicting none. The one change of substrate was 2.7 J/m² off, against a single doubtful angle for Co on ZrN, so the least change is supported only for a change of metal. On TiN and TiC, Ag, Cu, Co and Sn came out 0.5 to 1.2 J/m² too high. Pairs that reacted in the laboratory or were disputed were left out, though some are allowed here, such as Co on TiC. The angle was not scored, and the height is unchecked. Those six are all on the rock salt structure. Two that were found later, Cu on Mo₂C and Ag on Ti₂SnC, were missed by 0.1 and 0.2 J/m². The second was calculated to wet fully, so its value is just twice silver's surface energy. The other structures are unchecked, as are films of Sb, Bi and compounds.", "properties": {"work of adhesion": {"bar": "missed, with an error in a change of 1.30 J/m² where at most 0.45 was allowed, on 4 independent changes where 8 were needed", "least_change_taken_as_resolved": "1.5 J/m²"}}}, "warnings": ["There is no spin–orbit coupling, which weakens the bonds of metallic bismuth, and lowers the conduction edge of a compound of lead or bismuth."], "work_of_adhesion_J_per_m2": 0.62, "work_to_part_J_per_m2": 1.0, "work_to_part_before_sides_relax_J_per_m2": 1.13, "work_to_part_by_PET_MAD_J_per_m2": 0.43, "given_back_as_sides_relax_J_per_m2": {"film": 0.05, "ceramic": 0.08}, "contact_angle_degrees": 0, "metal_surface_energy_J_per_m2": 0.31, "ceramic_surface_energy_mean_of_both_faces_J_per_m2": 3.73, "first_layer_above_highest_ceramic_atom_angstrom": 2.2, "first_layer_to_nearest_ceramic_atom": {"Bi–Mo": {"least_angstrom": 3.01, "mean_angstrom": 3.15, "film_atoms": 6, "film_atoms_near_the_least": 6, "near_means_within_angstrom": 0.35}, "Bi–C": {"least_angstrom": 2.36, "mean_angstrom": 2.44, "film_atoms": 6, "film_atoms_near_the_least": 6, "near_means_within_angstrom": 0.35}}, "in_the_top_angstrom_of_a_cell_of_the_bare_face": "1 C and 1 Mo", "area_angstrom2": 106.3, "film_principal_strains": [0.051, -0.0472], "angle_as_laid_between_film_shortest_in_plane_bond_and_face_shortest_repeat_degrees": 19.0, "k_mesh": [3, 2, 1], "crystals": ["MoC is indexed in P-6m2, with a = 2.906 Å, c = 2.815 Å, as DFT relaxed it. It started from the Materials Project's entry mp-2305, which PET-MAD relaxed first.", "Bi is indexed in R-3m, with a = 4.521 Å, c = 12.034 Å, as DFT relaxed it. It started from the Crystallography Open Database's entry 9009658, which PET-MAD relaxed first."], "structure_relaxed_by_PET_MAD": {"cell_angstrom": [[-2.906, -8.445, 0.0], [11.624, -2.815, 0.0], [0.0, 0.0, 31.253]], "elements": ["Mo", "Mo", "Mo", "Mo", "Mo", "Mo", "Mo", "Mo", "Mo", "Mo", "Mo", "Mo", "Mo", "C", "C", "C", "C", "C", "C", "C", "C", "C", "C", "C", "C", "C", "Mo", "Mo", "Mo", "Mo", "Mo", "Mo", "Mo", "Mo", "Mo", "Mo", "Mo", "Mo", "Mo", "C", "C", "C", "C", "C", "C", "C", "C", "C", "C", "C", "C", "C", "Mo", "Mo", "Mo", "Mo", "Mo", "Mo", "Mo", "Mo", "Mo", "Mo", "Mo", "Mo", "Mo", "C", "C", "C", "C", "C", "C", "C", "C", "C", "C", "C", "C", "C", "Mo", "Mo", "Mo", "Mo", "Mo", "Mo", "Mo", "Mo", "Mo", "Mo", "Mo", "Mo", "Mo", "C", "C", "C", "C", "C", "C", "C", "C", "C", "C", "C", "C", "C", "Bi", "Bi", "Bi", "Bi", "Bi", "Bi", "Bi", "Bi", "Bi", "Bi", "Bi", "Bi", "Bi", "Bi", "Bi", "Bi", "Bi", "Bi", "Bi", "Bi", "Bi", "Bi", "Bi", "Bi", "Bi", "Bi", "Bi", "Bi", "Bi", "Bi", "Bi", "Bi", "Bi", "Bi", "Bi", "Bi"], "positions_angstrom": [[7.27, -7.036, 5.885], [4.364, -7.036, 5.885], [1.458, -7.036, 5.885], [-1.448, -7.036, 5.885], [7.27, -4.221, 5.885], [4.364, -4.221, 5.885], [1.458, -4.221, 5.885], [-1.448, -4.221, 5.885], [4.364, -9.851, 5.885], [4.364, -1.406, 5.885], [1.458, -1.406, 5.885], [10.176, -4.221, 5.885], [7.27, -9.851, 5.885], [5.816, -5.629, 5.5], [2.91, -5.629, 5.5], [0.004, -5.629, 5.5], [8.722, -8.444, 5.5], [5.816, -2.814, 5.5], [2.91, -2.814, 5.5], [0.004, -2.814, 5.5], [8.722, -5.629, 5.5], [2.91, -8.444, 5.5], [0.004, -8.444, 5.5], [-2.902, -8.444, 5.5], [8.722, -2.814, 5.5], [5.816, -8.444, 5.5], [8.718, -8.445, 8.004], [5.812, -8.445, 8.004], [2.906, -8.445, 8.004], [0.0, -8.445, 8.004], [8.718, -5.63, 8.004], [5.812, -5.63, 8.004], [2.906, -5.63, 8.004], [0.0, -5.63, 8.004], [8.718, -2.815, 8.004], [5.812, -2.815, 8.004], [2.906, -2.815, 8.004], [0.0, -2.815, 8.004], [0.0, -0.0, 8.004], [7.265, -7.037, 8.832], [4.359, -7.037, 8.832], [1.453, -7.037, 8.832], [-1.453, -7.037, 8.832], [7.265, -4.222, 8.832], [4.359, -4.222, 8.832], [1.453, -4.222, 8.832], [-1.453, -4.222, 8.832], [4.359, -9.852, 8.832], [4.359, -1.408, 8.832], [1.453, -1.408, 8.832], [10.171, -4.222, 8.832], [7.265, -9.852, 8.832], [7.261, -8.444, 10.513], [4.359, -8.441, 10.512], [1.457, -8.442, 10.512], [-1.456, -8.443, 10.506], [7.265, -5.635, 10.509], [4.356, -5.631, 10.516], [1.452, -5.631, 10.517], [-1.452, -5.629, 10.516], [7.267, -2.815, 10.5], [4.359, -2.818, 10.504], [1.448, -2.819, 10.507], [10.169, -5.635, 10.51], [10.166, -2.815, 10.507], [5.807, -7.044, 11.345], [2.906, -7.036, 11.364], [0.006, -7.03, 11.345], [8.709, -9.85, 11.335], [5.829, -4.234, 11.322], [2.89, -4.239, 11.335], [-0.001, -4.238, 11.362], [8.718, -7.044, 11.344], [2.928, -9.848, 11.324], [2.905, -1.41, 11.298], [-0.013, -1.418, 11.309], [8.708, -4.232, 11.336], [5.803, -9.85, 11.349], [8.707, -8.454, 13.043], [5.818, -8.45, 13.054], [2.91, -8.461, 13.058], [-0.007, -8.448, 13.02], [8.704, -5.63, 13.044], [5.824, -5.629, 13.038], [2.907, -5.623, 13.076], [-0.01, -5.642, 13.077], [8.706, -2.82, 13.034], [5.823, -2.82, 13.005], [2.909, -2.809, 13.012], [-0.003, -2.806, 13.046], [8.708, -11.259, 13.015], [7.255, -7.048, 13.647], [4.385, -7.04, 13.796], [1.436, -7.054, 13.786], [-1.455, -7.035, 13.652], [7.256, -4.213, 13.77], [4.357, -4.232, 13.584], [1.47, -4.215, 13.812], [10.138, -7.034, 13.792], [4.352, -9.865, 13.759], [4.36, -1.413, 13.571], [1.444, -1.416, 13.565], [10.171, -4.234, 13.626], [7.262, -9.874, 13.766], [5.042, -7.092, 16.11], [3.804, -11.32, 15.912], [8.071, -10.725, 16.01], [12.427, -10.424, 16.104], [6.751, -15.053, 16.105], [10.899, -14.721, 16.087], [3.116, -8.754, 17.786], [1.76, -12.905, 17.666], [6.12, -12.361, 17.689], [10.352, -12.09, 17.764], [7.573, -8.206, 17.684], [8.99, -16.336, 17.816], [2.475, -6.311, 20.129], [1.022, -10.534, 20.129], [5.381, -10.064, 20.129], [9.74, -9.595, 20.129], [3.928, -14.287, 20.129], [8.287, -13.818, 20.129], [4.897, -7.406, 21.742], [3.444, -11.628, 21.742], [7.803, -11.159, 21.742], [12.162, -10.69, 21.742], [6.35, -15.382, 21.742], [10.709, -14.912, 21.742], [2.959, -8.97, 24.14], [1.506, -13.192, 24.14], [5.865, -12.723, 24.14], [10.224, -12.254, 24.14], [7.318, -8.501, 24.14], [8.771, -16.476, 24.14], [2.475, -6.311, 25.753], [1.022, -10.534, 25.753], [5.381, -10.064, 25.753], [9.74, -9.595, 25.753], [3.928, -14.287, 25.753], [8.287, -13.818, 25.753]]}, "structure_relaxed_by_DFT": {"cell_angstrom": [[-2.906, -8.445, 0.0], [11.624, -2.815, 0.0], [0.0, 0.0, 31.253]], "elements": ["Mo", "Mo", "Mo", "Mo", "Mo", "Mo", "Mo", "Mo", "Mo", "Mo", "Mo", "Mo", "Mo", "C", "C", "C", "C", "C", "C", "C", "C", "C", "C", "C", "C", "C", "Mo", "Mo", "Mo", "Mo", "Mo", "Mo", "Mo", "Mo", "Mo", "Mo", "Mo", "Mo", "Mo", "C", "C", "C", "C", "C", "C", "C", "C", "C", "C", "C", "C", "C", "Mo", "Mo", "Mo", "Mo", "Mo", "Mo", "Mo", "Mo", "Mo", "Mo", "Mo", "Mo", "Mo", "C", "C", "C", "C", "C", "C", "C", "C", "C", "C", "C", "C", "C", "Mo", "Mo", "Mo", "Mo", "Mo", "Mo", "Mo", "Mo", "Mo", "Mo", "Mo", "Mo", "Mo", "C", "C", "C", "C", "C", "C", "C", "C", "C", "C", "C", "C", "C", "Bi", "Bi", "Bi", "Bi", "Bi", "Bi", "Bi", "Bi", "Bi", "Bi", "Bi", "Bi", "Bi", "Bi", "Bi", "Bi", "Bi", "Bi", "Bi", "Bi", "Bi", "Bi", "Bi", "Bi", "Bi", "Bi", "Bi", "Bi", "Bi", "Bi", "Bi", "Bi", "Bi", "Bi", "Bi", "Bi"], "positions_angstrom": [[7.27, -7.036, 5.885], [4.364, -7.036, 5.885], [1.458, -7.036, 5.885], [-1.448, -7.036, 5.885], [7.27, -4.221, 5.885], [4.364, -4.221, 5.885], [1.458, -4.221, 5.885], [-1.448, -4.221, 5.885], [4.364, -9.851, 5.885], [4.364, -1.406, 5.885], [1.458, -1.406, 5.885], [10.176, -4.221, 5.885], [7.27, -9.851, 5.885], [5.816, -5.629, 5.5], [2.91, -5.629, 5.5], [0.004, -5.629, 5.5], [8.722, -8.444, 5.5], [5.816, -2.814, 5.5], [2.91, -2.814, 5.5], [0.004, -2.814, 5.5], [8.722, -5.629, 5.5], [2.91, -8.444, 5.5], [0.004, -8.444, 5.5], [-2.902, -8.444, 5.5], [8.722, -2.814, 5.5], [5.816, -8.444, 5.5], [8.718, -8.445, 8.004], [5.812, -8.445, 8.004], [2.906, -8.445, 8.004], [0.0, -8.445, 8.004], [8.718, -5.63, 8.004], [5.812, -5.63, 8.004], [2.906, -5.63, 8.004], [0.0, -5.63, 8.004], [8.718, -2.815, 8.004], [5.812, -2.815, 8.004], [2.906, -2.815, 8.004], [0.0, -2.815, 8.004], [0.0, -0.0, 8.004], [7.265, -7.037, 8.832], [4.359, -7.037, 8.832], [1.453, -7.037, 8.832], [-1.453, -7.037, 8.832], [7.265, -4.222, 8.832], [4.359, -4.222, 8.832], [1.453, -4.222, 8.832], [-1.453, -4.222, 8.832], [4.359, -9.852, 8.832], [4.359, -1.408, 8.832], [1.453, -1.408, 8.832], [10.171, -4.222, 8.832], [7.265, -9.852, 8.832], [7.262, -8.445, 10.522], [4.356, -8.442, 10.526], [1.454, -8.442, 10.524], [-1.454, -8.444, 10.518], [7.264, -5.631, 10.522], [4.356, -5.632, 10.524], [1.452, -5.63, 10.531], [-1.452, -5.629, 10.526], [7.266, -2.815, 10.521], [4.357, -2.816, 10.516], [1.45, -2.818, 10.521], [10.171, -5.634, 10.525], [10.166, -2.814, 10.521], [5.808, -7.037, 11.356], [2.906, -7.034, 11.367], [0.0, -7.032, 11.359], [8.715, -9.85, 11.351], [5.809, -4.228, 11.346], [2.904, -4.226, 11.352], [-0.003, -4.227, 11.365], [8.716, -7.038, 11.355], [2.905, -9.847, 11.342], [2.906, -1.409, 11.339], [0.002, -1.411, 11.335], [8.712, -4.224, 11.347], [5.813, -9.849, 11.351], [8.708, -8.45, 13.045], [5.818, -8.457, 13.052], [2.906, -8.459, 13.05], [-0.012, -8.457, 13.038], [8.699, -5.617, 13.045], [5.814, -5.62, 13.04], [2.909, -5.623, 13.067], [-0.009, -5.632, 13.065], [8.72, -2.819, 13.032], [5.789, -2.806, 13.02], [2.917, -2.805, 13.024], [0.0, -2.803, 13.044], [8.733, -11.277, 13.022], [7.259, -7.041, 13.672], [4.359, -7.045, 13.756], [1.452, -7.037, 13.763], [-1.457, -7.024, 13.701], [7.257, -4.201, 13.728], [4.357, -4.238, 13.669], [1.448, -4.229, 13.749], [10.157, -7.038, 13.75], [4.357, -9.86, 13.704], [4.358, -1.386, 13.657], [1.454, -1.422, 13.644], [10.173, -4.226, 13.66], [7.263, -9.862, 13.731], [5.085, -7.109, 16.02], [3.844, -11.398, 15.874], [8.054, -10.668, 15.926], [12.361, -10.474, 15.972], [6.765, -15.017, 16.013], [10.937, -14.681, 15.964], [3.082, -8.768, 17.597], [1.754, -12.94, 17.554], [6.176, -12.344, 17.639], [10.269, -12.143, 17.648], [7.604, -8.18, 17.583], [9.002, -16.334, 17.643], [2.542, -6.3, 19.943], [1.089, -10.522, 19.943], [5.448, -10.053, 19.943], [9.807, -9.584, 19.943], [3.995, -14.275, 19.943], [8.354, -13.806, 19.943], [4.964, -7.395, 21.556], [3.511, -11.617, 21.556], [7.87, -11.148, 21.556], [12.229, -10.679, 21.556], [6.417, -15.37, 21.556], [10.776, -14.901, 21.556], [3.026, -8.958, 23.954], [1.573, -13.181, 23.954], [5.932, -12.712, 23.954], [10.291, -12.242, 23.954], [7.385, -8.489, 23.954], [8.838, -16.465, 23.954], [2.542, -6.3, 25.567], [1.089, -10.522, 25.567], [5.448, -10.053, 25.567], [9.807, -9.584, 25.567], [3.995, -14.275, 25.567], [8.354, -13.806, 25.567]]}, "work_of_adhesion_is_capped": "The calculated work to part is larger than the metal's own work of cohesion, so the work of adhesion is the latter. The work to part is the interface's, and a margin of under about 0.1 J/m² doesn't settle which would break first.", "run_times": ["search of a film's placings with PET-MAD (140 atoms): 100 s on 16 vCPUs (AMD EPYC).", "r²SCAN+rVV10 relaxation of a slab, 5 runs (36 to 140 atoms): 37 to 800 s each on 16 vCPUs (AMD EPYC)."]}